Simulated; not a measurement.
{"formula": "CsTmS2", "space_group": "R-3m", "property": "dielectric response", "method": {"name": "r²SCAN perturbation theory for the field, and r²SCAN+rVV10 finite displacements for the vibrations, at 0 K", "program": "our DFT code", "known_error": "In our tests against measurements, in r²SCAN, electronic permittivities of main-group and closed-shell compounds were typically 4% too high (65 crystals), and static ones under 20 were 4% off (85, mostly measured at room temperature), but no tested crystal had 4f in the core without being an oxide."}, "notes": ["The indices and the reflectance, at normal incidence, hold well below the gap and above the vibrations, and the polarisability is by Clausius and Mossotti's relation. A single permittivity is a mean over directions, and the single index and the reflectance follow from the mean electronic permittivity. The principal indices are listed lowest first, and the birefringence is their spread.", "Tensors have x along a and y in the plane of a and b, and a Born tensor is that of the atom at its site's listed position, with a row for each direction of the field.", "The listed frequencies are harmonic, at Γ and transverse, with each degenerate set given once. Stability away from Γ wasn't calculated.", "The remaining notes are on the crystal's structure and ground state.", "Tm is calculated as trivalent, with its 4f electrons held in the core, so their moment and levels are left out. Its PAW file is pslibrary's, regenerated with an added f projector that was set by agreement with VASP.", "Tm's empty 4f level may really lie below the conduction band, and narrow the gap.", "The gap in r²SCAN+rVV10 is usually too narrow, unless a real 4f level lies inside it."], "values": {"static_permittivity": 11.4, "electronic_permittivity": 4.66, "ionic_permittivity": 6.69, "refractive_index": 2.16, "principal_refractive_indices": [2.081, 2.198, 2.198], "birefringence": 0.117, "reflectance_below_the_gap": 0.135, "electronic_polarisability_Å3_per_formula_unit": 14.5, "static_permittivity_tensor": [[12.7, 0, 0], [0, 12.7, 0], [0, 0, 8.74]], "electronic_permittivity_tensor": [[4.83, 0, 0], [0, 4.83, 0], [0, 0, 4.33]], "born_charges_e": [{"site": "Cs", "mean": 1.46, "tensor": [[1.1, 0, 0], [0, 1.1, 0], [0, 0, 2.17]]}, {"site": "Tm", "mean": 3.46, "tensor": [[4.18, 0, 0], [0, 4.18, 0], [0, 0, 2.04]]}, {"site": "S", "mean": -2.46, "tensor": [[-2.64, 0, 0], [0, -2.64, 0], [0, 0, -2.11]]}], "infrared_active_frequencies_cm-1": [59, 108, 177, 241], "permittivity_that_each_adds": [0.07, 0.76, 5.15, 0.71], "other_optical_frequencies_cm-1": [219, 287], "highest_polar_longitudinal_frequency_cm-1": 298}, "structure": {"cell": {"a": 3.995, "c": 23.999}, "sites": [["Cs", "3a", 0, 0, 0], ["Tm", "3b", 0, 0, 0.5], ["S", "6c", 0, 0, 0.2269]], "relaxed_in": "r²SCAN+rVV10", "starting_structure": "a calculated one from the Materials Project"}, "ground_state": {"method": "r²SCAN+rVV10", "program": "our DFT code", "energy_above_hull_meV_per_atom": 0, "magnetic_order_without_4f_moments": "none"}, "notes_on_the_results": {"notes": ["Of the 6.69 that the ions add to the mean permittivity, 5.15 comes from the vibration at 177 cm⁻¹ (kinetic energy 78% S and 21% Tm), 0.76 from that at 108 cm⁻¹ (64% Cs, 25% Tm and 11% S) and 0.71 from that at 241 cm⁻¹ (71% S and 28% Tm). The polar vibrations' mean frequency, weighted by what each adds and taken over inverse squares, is 166 cm⁻¹. That leaves out those under 108 cm⁻¹, which together add only 0.07.", "The lowest optical vibration's kinetic energy is 63% Cs and 33% Tm, and the highest one's 100% S.", "The structure's symmetry forbids piezoelectricity."]}, "run_times": {"this_property": ["Our DFT code, r²SCAN+rVV10 finite-difference Γ-point phonons with their ground state (4 atoms, 100 k-points): 3.6 min on 4 vCPUs (AMD EPYC).", "Our DFT code, r²SCAN DFPT permittivity and Born charges with their ground state (4 atoms, 100 k-points, 240-point k-mesh for the field's response in a reduced basis, 1,600-point k-mesh for the sum of the electric susceptibility): 1.8 min on 4 vCPUs (AMD EPYC).", "Together these used 22 vCPU-minutes."]}}